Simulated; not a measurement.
{"subject": "Segregation of Ni in place of Si to the coincidence interface of C54 TiSi2(001) with two sheets of graphene", "series": ["Guests in place of Si at the coincidence interface of C54 TiSi2(001) with two sheets of graphene, in which the guest changes", "Ni in place of Si at the interfaces of TiSi2 (C54), in which the other material or the faces that meet changes"], "method": "Plane-wave PAW r²SCAN+rVV10, at a cutoff of 480 eV, with no spin–orbit coupling, zero-point energy or entropy. The periodic cell has 111 sites and one guest for every 0.59 nm² of the interface, 8.2 Å from its images. Its size is fixed, and its second interface, whose atoms are held, is 16.0 Å away across the TiSi2. The learned potential PET-MAD proposed forms at the interface from 84 starts. r²SCAN+rVV10 relaxed 6 of those forms, mostly the likeliest to be lowest. The perfect crystal, in a cell of 96 sites, was searched likewise. Throughout, the perfect crystal included, the guest replaces one Si atom. It may prefer another sort of site, which isn't compared here. A guest beside a vacancy wasn't tried, and a large one may lie lower there. Nor was it tried on the sites of the C or inside that, where it may lie lower. Relaxations ran to 0.015 eV/Å, looser than the program's default, on 6 k-points with a Gaussian smearing of 0.25 eV. Each energy is a single point on 41 k-points, at a smearing of 0.15 eV, with a search for lower electronic states, extrapolated to no smearing. In those the program solves a few k-points and interpolates to the rest, which isn't its default, and the search's trials take a coarser mesh. The other cells' meshes are about as dense. The other methods are such single points on r²SCAN+rVV10's lowest structures, scaled to their own volume of TiSi2: rev-vdW-DF2 (390 eV, lengths × 1.0059) and RPBE+D4 (390 eV, lengths × 0.9936). Neighbours are an element's atoms up to 1.25 times as far as its nearest. A segregation energy is a form's energy less that of the guest's lowest form in the perfect crystal, so a negative one means that the interface binds it. Whether the guest would dissolve or precipitate isn't tested.", "known_errors": "In our tests on 6 cases at interfaces, twice the area moved the lowest segregation energy by 0.04 eV on average (8% of the mean size, and at most 0.11 eV), and the change in the work of separation by 0.07 eV on average (8% of the mean size, and at most 0.18 eV). Harder searches on other potentials found a form over 0.05 eV lower, in the bulk or at the interface, in none of 20 random cases, and on the faces in 4 of 20. None of those tests had a compound wire or SiO2. ", "lab_check": "Too few measurements could be compared to pass or fail our segregation energies at interfaces. Against the only one, a loosely measured enthalpy at Al's interface with Al₂O₃, r²SCAN bound the guest too weakly, by 57% of the measured size.", "clean_interface": {"method": "r²SCAN+rVV10", "surface_cells_of_wire_and_partner": [1, 4], "angle_between_their_shortest_lattice_vectors_deg": 0.1, "wire_strain_percent": 0, "partner_principal_strains_percent": [-2.8, -3.4], "wire_thickness_A": 16.0, "partner_thickness_A": 6.6, "wire_atoms_in_a_full_layer": 9, "wire_atoms_added_at_the_interface": 0, "wires_outer_layers": [{"atoms": 1, "spacing_from_the_partners_first_layer_A": 2.15}, {"atoms": 8, "spacing_from_the_partners_first_layer_A": 3.26}], "pairs_across_the_interface": {"Si-C": {"shortest_A": 3.19}, "Ti-C": {"shortest_A": 2.44, "within_2.83_A": {"pairs_per_nm2": 10.2, "mean_A": 2.48}}}, "parted_face": "The faces keep the interface's own arrangement or number of atoms, so they aren't both perfect.", "work_of_adhesion_against_a_perfect_face_J_m2": 0.44, "work_of_parting_one_layer_within_the_wire_J_m2": 3.76, "found_by": "learned potentials' searches over translations and the number of the wire's formula units, with the lowest forms relaxed in r²SCAN+rVV10. The orientation and termination were chosen, and the interface was kept sharp.", "antisites": "The clean interface already has Si on a site of the crystal's Ti (2.0 Å from the plane). Sites here are named by their atoms in the clean cell. So a guest or vacancy in such an atom's place is really on the other sublattice, and its binding includes that antisite's removal, while the other element in its place restores the crystal's order."}, "in_the_perfect_crystal": [{"form": "in place of Si", "r²SCAN+rVV10": {"site_without_the_guest": {"neighbours": "5 Si at a mean 2.65 Å and 5 Ti at a mean 2.66 Å", "Voronoi_volume_A3": 13.9}, "guest_to_neighbours_A": {"Si": [2.43, 2.43, 2.48, 2.64, 2.65], "Ti": [2.59, 2.59, 2.74, 2.74, 2.81]}, "guest_Voronoi_volume_A3": 13.1, "largest_move_of_the_host_A": 0.18, "guest_Bader_charge_e": -0.56}}], "at_the_interface": [{"form": "in place of Si, 2.0 Å from the plane", "such_places_per_nm2": 1.7, "r²SCAN+rVV10": {"site_without_the_guest": {"neighbours": "5 Si at a mean 2.67 Å and 3 Ti at a mean 2.81 Å", "Voronoi_volume_A3": 18.3}, "guest_to_neighbours_A": {"Si": [2.25, 2.26, 2.4, 2.45, 2.51, 2.68], "Ti": [2.78, 2.88, 2.95]}, "guest_Voronoi_volume_A3": 15.0, "largest_move_of_the_host_A": 0.61, "guest_Bader_charge_e": -0.63, "segregation_energy_eV": -2.14}}, {"form": "in place of Si, 3.8 Å from the plane", "such_places_per_nm2": 1.7, "r²SCAN+rVV10": {"site_without_the_guest": {"neighbours": "5 Si at a mean 2.56 Å and 4 Ti at a mean 2.69 Å", "Voronoi_volume_A3": 13.9}, "guest_to_neighbours_A": {"Si": [2.27, 2.37, 2.42, 2.44, 2.47, 2.63], "Ti": [2.59, 2.78, 2.85, 2.87]}, "guest_Voronoi_volume_A3": 12.5, "largest_move_of_the_host_A": 0.44, "guest_Bader_charge_e": -0.63, "segregation_energy_eV": -1.32}}, {"form": "in place of Si, 2.2 Å from the plane (the roomiest site)", "such_places_per_nm2": 1.7, "r²SCAN+rVV10": {"site_without_the_guest": {"neighbours": "5 Si at a mean 2.84 Å, 3 Ti at a mean 2.59 Å and 9 C at a mean 3.70 Å", "Voronoi_volume_A3": 18.5}, "guest_off_that_site_A": 1.48, "guest_to_neighbours_A": {"Si": [2.23, 2.27, 2.31, 2.32], "Ti": [2.61, 2.75, 2.84]}, "guest_Voronoi_volume_A3": 16.9, "largest_move_of_the_host_A": 0.25, "guest_Bader_charge_e": -0.74, "segregation_energy_eV": -1.29}}, {"form": "in place of Si, 3.8 Å from the plane", "such_places_per_nm2": 1.7, "r²SCAN+rVV10": {"site_without_the_guest": {"neighbours": "5 Si at a mean 2.55 Å and 4 Ti at a mean 2.67 Å", "Voronoi_volume_A3": 13.7}, "guest_off_that_site_A": 0.33, "guest_to_neighbours_A": {"Si": [2.33, 2.35, 2.43, 2.43, 2.53, 2.54], "Ti": [2.63, 2.74, 2.81, 2.94]}, "guest_Voronoi_volume_A3": 12.6, "largest_move_of_the_host_A": 0.43, "guest_Bader_charge_e": -0.62, "segregation_energy_eV": -1.23}}, {"form": "in place of Si, 3.7 Å from the plane", "such_places_per_nm2": 1.7, "r²SCAN+rVV10": {"site_without_the_guest": {"neighbours": "6 Si at a mean 2.69 Å and 5 Ti at a mean 2.68 Å", "Voronoi_volume_A3": 13.7}, "guest_to_neighbours_A": {"Si": [2.35, 2.38, 2.43, 2.48, 2.55, 2.63], "Ti": [2.64, 2.68, 2.8, 2.83, 2.96]}, "guest_Voronoi_volume_A3": 12.7, "largest_move_of_the_host_A": 0.33, "guest_Bader_charge_e": -0.56, "segregation_energy_eV": -0.82}}, {"form": "in place of Si, 2.0 Å from the plane", "such_places_per_nm2": 1.7, "r²SCAN+rVV10": {"site_without_the_guest": {"neighbours": "4 Si at a mean 2.70 Å, 4 Ti at a mean 2.67 Å and 9 C at a mean 3.65 Å", "Voronoi_volume_A3": 16.7}, "guest_off_that_site_A": 1.33, "guest_to_neighbours_A": {"Si": [2.17, 2.17, 2.27, 2.35], "Ti": [2.62, 2.87, 3.02, 3.2]}, "guest_Voronoi_volume_A3": 15.8, "largest_move_of_the_host_A": 0.48, "guest_Bader_charge_e": -1.0, "segregation_energy_eV": -0.78}}], "lowest_form": {"segregation_energy_eV": {"r²SCAN+rVV10": -2.14, "rev-vdW-DF2": -1.85, "RPBE+D4": -2.23}, "agreement": "The methods agree on the sign. In r²SCAN+rVV10, rev-vdW-DF2 and RPBE+D4 the interface binds the guest. They span 0.38 eV, or 17% of the largest."}, "cohesion": {"method": "The cell is parted between its two materials by 13 Å of vacuum, with a dipole correction, and relaxed. The change in the work of separation is the guest's energy on the faces less that in its lowest form at the interface (Rice and Wang's measure), so a positive one strengthens it and a negative one embrittles it. This is ideal brittle parting, with no plasticity, and it matters only as far as the guest gathers there. r²SCAN+rVV10 relaxed 3 of the potential's forms on the faces. The two materials stay joined at the cell's second interface.", "lab_check": "This sort missed its lab check, of the sign of a guest's effect on adhesion. With the guest in the lowest form that counted on either face, r²SCAN (in some cases r²SCAN+rVV10) had the right sign in 12 of 13 cases where it lowers a measured adhesion, and in 6 of 11 where it raises one (3 of 11 before we found values on oxides' faces unsound, and stopped counting them). With the guest kept on the wire's face those were 9 of 13 and 9 of 11. Most of the measurements are loose, and a bare face can be far more reactive than a real one.", "doubts": ["Some of these results are doubtful; see the notes after them."], "with_the_guest_on_the_face_of_the_wire": {"form": "in place of Si, 0.9 Å beneath the outermost plane of the face of TiSi2, though open to the vacuum", "r²SCAN+rVV10": {"site_without_the_guest": {"neighbours": "5 Si at a mean 2.66 Å and 2 Ti at a mean 2.63 Å"}, "guest_off_that_site_A": 0.37, "guest_to_neighbours_A": {"Si": [2.19, 2.29, 2.33, 2.35, 2.4], "Ti": [2.46, 2.84, 2.89]}, "largest_move_of_the_host_A": 1.47, "guest_Bader_charge_e": -0.85, "change_in_work_function_eV": 0.09, "segregation_energy_eV": -2.16}, "change_in_work_of_separation_eV_per_guest": {"r²SCAN+rVV10": -0.02, "rev-vdW-DF2": 0.11, "RPBE+D4": 0.23}, "at_this_coverage": {"r²SCAN+rVV10": {"J_m2": -0.01, "percent_of_the_clean_work": -1.0}}, "agreement": "In rev-vdW-DF2 and RPBE+D4 it raises the work of this parting, which may not be the easiest. In r²SCAN+rVV10 the value is within 0.05 eV of zero. They span 0.25 eV, or 109% of the largest."}, "with_the_guest_on_the_face_of_the_other_material": "No form there counted, so there's no value, though that parting may be the easier one.", "notes_on_the_results": {"doubts": ["So its faces are metastable, and the value of a guest that disturbs them is unsure by up to about 0.4 eV."]}}, "structure": {"about": "The lowest form at the interface, relaxed in r²SCAN+rVV10, in Å, from the guest outwards. The interface is normal to z.", "cell": [[7.103, 4.125, 0.0], [-7.145, 4.125, 0.0], [0.772, -0.391, 22.646]], "atoms": "Ni 0.00 0.00 0.00; Si -0.09 -1.39 -1.77; Si -0.01 1.42 -1.75; Si 0.11 -2.36 0.42; Si -0.36 2.39 0.41; Si 2.05 1.35 0.49; Si -2.26 -1.39 0.39; Ti 2.05 -1.07 1.55; Ti 2.36 -0.05 -1.64; Ti -2.45 0.06 -1.64; C -0.32 0.21 3.79; C 0.87 -0.48 3.67; Si 2.30 2.66 -1.63; Si -3.38 1.91 0.13; Si -2.42 -2.68 -1.66; Si 1.13 0.65 -3.82; C -1.50 -0.48 3.75; Si -1.24 -0.64 -3.82; C 0.88 -1.86 3.55; C -0.33 1.58 3.78; C 2.06 0.21 3.61; C -1.49 -1.86 3.71; C 0.86 2.27 3.69; C -0.31 -2.55 3.63; C 2.05 1.59 3.65; Ti 1.15 -2.06 -3.84; C -2.69 0.20 3.63; Ti -1.25 2.06 -3.85; C -1.51 2.26 3.69; C 2.07 -2.55 3.43; C -2.69 1.57 3.60; C 3.25 -0.48 3.52; Ti 4.81 0.10 0.49; Ti -4.98 -0.07 0.48; C 3.26 -1.86 3.50; C -2.67 -2.55 3.64; Si 3.55 -0.67 -3.81; C -3.87 -0.49 3.53; Si 4.81 -1.26 -1.74; Si -3.66 0.67 -3.79; C -0.29 -3.92 3.60; Si -4.88 1.34 -1.70; Ti 3.50 2.06 -3.82; C -3.87 -1.86 3.62; C 4.44 0.21 3.55; Si 1.17 -0.67 -5.95; C -5.06 0.19 3.42; Si -1.27 0.67 -5.96; Ti 1.13 2.06 -5.93; Ti -1.22 -2.06 -5.94; C 5.63 -0.48 3.61; Si 3.49 0.67 -5.94; Si -3.58 -0.67 -5.93; Si -1.22 3.47 -5.94; Si 5.86 0.68 -3.78; C -0.44 0.29 7.00; Si -5.95 -0.67 -3.78; C -0.43 -1.09 6.98; C 0.75 0.98 6.98; C 1.93 0.29 6.93; C -6.25 -0.49 3.55; C 0.76 -1.77 6.95; C -1.63 0.98 6.98; Ti -3.62 2.06 -5.94; C 1.94 -1.08 6.91; Ti -7.16 0.02 -1.59; C -1.62 -1.77 6.98; C 0.74 2.35 7.00; C -2.82 0.29 6.94; C -1.64 2.35 6.98; C -2.81 -1.08 6.95; C -0.45 3.04 7.01; C 3.12 0.98 6.92; C 0.77 -3.15 6.96; C 3.13 -1.77 6.89; C -1.61 -3.15 6.98; C -0.42 -3.84 7.00; C -4.00 0.98 6.90; Ti -0.05 0.00 -8.07; C 4.31 0.29 6.94; C -3.99 -1.77 6.94; C 4.32 -1.09 6.92; Si -6.02 0.66 -5.93; Si 2.30 -1.38 -8.06; Si 2.36 1.38 -8.06; Si 0.01 -2.74 -8.06; Si -0.10 2.74 -8.06; Si -2.39 1.38 -8.07; Si -2.45 -1.38 -8.06; C -5.19 0.29 6.93; C -5.18 -1.09 6.95; Ti 4.70 0.00 -8.07; Ti -4.79 0.00 -8.06; Si -0.05 -1.40 -10.19; Si -0.03 1.40 -10.20; Si -0.33 -1.12 10.35; Ti -0.47 1.67 10.29; Ti 2.33 0.00 -10.22; Si 1.81 0.33 10.34; Ti -2.42 0.00 -10.23; Ti 1.93 -2.45 10.30; Si -2.96 0.35 10.34; Si 2.30 2.73 -10.19; Si -2.39 -2.73 -10.19; Si -2.45 2.73 -10.20; Ti -2.82 -2.45 10.30; Ti -0.06 4.13 -10.24; Si 4.40 -1.11 10.34; Si -4.78 1.40 -10.19; Si -5.07 -1.12 10.35; Si 6.54 0.34 10.35"}, "run_times": ["r²SCAN+rVV10 stresses of the perfect crystal, for its lattice, in the DFT code (6 atoms): 131 s on 16 vCPUs (AMD EPYC).", "relaxations with the learned potential PET-MAD, which propose the guest's sites, 3 runs (96 to 111 atoms): 115 to 495 s each on 16 vCPUs (AMD EPYC).", "r²SCAN+rVV10 relaxation, 18 runs (96 to 111 atoms): 78 to 2,427 s each on 8 vCPUs (AMD EPYC, AMD EPYC 9755, Intel Xeon, Intel Xeon 6975P-C).", "r²SCAN+rVV10 single point, with a search for lower electronic states, in the DFT code, 3 runs (96 to 111 atoms): 364 to 4,414 s each on 8 vCPUs (AMD EPYC, Intel Xeon).", "r²SCAN+rVV10 single point, with a search for lower electronic states, in the DFT code (96 atoms): 274 s on 16 vCPUs (AMD EPYC).", "rev-vdW-DF2 stresses of the perfect crystal, for its lattice, in the DFT code (6 atoms): 64 s on 16 vCPUs (AMD EPYC).", "rev-vdW-DF2 single point, with a search for lower electronic states, in the DFT code, 6 runs (96 to 111 atoms): 246 to 915 s each on 8 vCPUs (AMD EPYC, AMD EPYC 9755, Intel Xeon).", "RPBE+D4 stresses of the perfect crystal, for its lattice, in the DFT code (6 atoms): 67 s on 16 vCPUs (AMD EPYC).", "RPBE+D4 single point, with a search for lower electronic states, in the DFT code, 6 runs (96 to 111 atoms): 195 to 750 s each on 8 vCPUs (AMD EPYC 9755, Intel Xeon).", "r²SCAN+rVV10 single point, with a search for lower electronic states, in the DFT code, 7 runs (111 atoms): 22 to 53 s each on one H100."]}